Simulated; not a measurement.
{"formula": "BaLaAgTe2Se", "space_group": "Cmcm", "property": "large polarons", "method": {"name": "r²SCAN+rVV10, by Fröhlich's model and Feynman's solution of it, from the band masses, the Born charges and the vibrations at Γ, with the response to a field in r²SCAN", "program": "dft", "known_error": "In our tests on six simple semiconductors and halides, the electrons' coupling lay within 20% of the value that follows from measurements in five (listed by Devreese, arXiv:cond-mat/0004497) and was half of it in CuCl (whose measured phonon we took from memory), and holes, edges of d or f bands and compounds of Pb, Bi or Po weren't tested."}, "notes": ["Spin–orbit coupling is left out. Where an edge is made of the levels of Te or Se, other than s levels, it can change that carrier's mass severalfold, and the other values change with the mass.", "Masses are in electron masses, at the polar phonons' energy from each band edge, and α is the Fröhlich coupling. The model leaves out short-range forces, which can trap a carrier whatever its α.", "Here k is in the reciprocal vectors of the cell that is given.", "The remaining notes are on the crystal's structure and ground state.", "r²SCAN+rVV10 puts Cu's and Ag's filled d levels too high, so such a compound's gap is typically 0.6 to 1.1 eV too narrow, and can close.", "With spin–orbit coupling a gap in r²SCAN+rVV10 is usually too narrow, so it needn't be nearer the real one than the gap without."], "caution": "Some of these results are doubtful; see the notes after them.", "values": {"electron_frohlich_coupling": 1.37, "electron_polaron_binding_meV": 27, "electron_polaron_mass_m_e": 0.77, "hole_frohlich_coupling": 1.32, "hole_polaron_binding_meV": 26, "hole_polaron_mass_m_e": 0.79, "mean_longitudinal_polar_phonon_meV": 19}, "structure": {"cell": {"a": 4.563, "b": 14.907, "c": 11.25}, "sites": [["Ag", "4c", 0, 0.4738, 0.25], ["Ba", "4c", 0, 0.7347, 0.25], ["La", "4a", 0, 0, 0], ["Te", "8f", 0, 0.3538, 0.0596], ["Se", "4c", 0, 0.0745, 0.25]], "relaxed_in": "r²SCAN+rVV10", "starting_structure": "a calculated one from the Open Quantum Materials Database"}, "ground_state": {"method": "r²SCAN+rVV10", "program": "dft", "energy_above_hull_meV_per_atom": 0, "magnetic_order": "none"}, "notes_on_the_results": {"notes": ["ε∞ is 7.37 and ε₀ is 14.3, and 1/ε∞ − 1/ε₀, as a mean over directions, is 0.0656. The longitudinal polar modes that screen most lie between 15 and 22 meV.", "Electrons, at the zone-boundary point k = (0, 1, 0): the conductivity mass is 0.59, and α uses ⟨√m⟩² = 0.61. Summed over the polar modes, α is 1.37, and with a mean phonon of 19 meV the length √(ħ/2mω) is 18.1 Å. The polaron is bound by 26.8 meV, and its mass is 0.77.", "Holes, at Γ: the conductivity mass is 0.59, and α uses ⟨√m⟩² = 0.56, over 2 bands. Summed over the polar modes, α is 1.32, and with a mean phonon of 19 meV the length √(ħ/2mω) is 18.7 Å. The polaron is bound by 25.9 meV, and its mass is 0.79. With the band's anisotropy, the coupling adds to the polaron's mass, to first order, as α = 1.55 would in a round band. By direction and band, the masses run from about 0.19 to 1.9 or more, so one mass stands for them only roughly.", "Each band within 0.12 eV of an edge is calculated out to 0.4 Å⁻¹ from it, and interpolated smoothly between the calculated directions. The conductivity mass is from the carriers' mean squared speed in those bands, by Boltzmann's weights. Their kT is set to two fifths of the phonons' energy, so that a parabolic band's current would be carried at that energy.", "For the coupling and the range of masses, a band is taken as a parabola in each direction, which understates α and the polaron's mass where it flattens further out. Where it doesn't reach the phonons' energy, the parabola is fitted where it comes nearest to that, and is rough. In the coupling, a split-off band counts by its Boltzmann factor at 300 K, or is left out if it's over 0.04 eV away and flat in some direction. A polaron's mass is the conductivity mass times the factor that Feynman's whole solution gives for the ellipsoid that best fits its band.", "With so narrow a calculated gap, ε∞ and a light band's mass can be far off, and the polarons' values with them."]}, "run_times": {"this_property": ["r²SCAN+rVV10 finite-difference Γ-point phonons with their ground state (12 atoms, 48 k-points): 72 s on 16 vCPUs (AMD EPYC).", "r²SCAN DFPT permittivity and Born charges with their ground state (12 atoms, 48 k-points, further k-points of its own for the field's response): 55 s on 16 vCPUs (AMD EPYC).", "r²SCAN+rVV10 single point with band energies, 2 runs (12 atoms, 24 k-points, bands at 56 k-points): 10 to 13 s each on 16 vCPUs (AMD EPYC).", "Together these used 40 vCPU-minutes."]}}